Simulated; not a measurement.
{"formula": "ScMg2Ga", "space_group": "P4/mmm", "property": "optical response and colour of a metal", "method": {"name": "r²SCAN", "program": "dft", "known_error": "In our tests on 21 metals, its reflectance near 633 nm missed the measured one by 4 percentage points in the median, but by 19 to 28 in copper, TiN and AuAl₂, and in an earlier test by 38 in VN."}, "notes": ["The spectrum is that of independent particles, without local fields or spin–orbit coupling. The free electrons' damping isn't calculated, but taken as 0.1 eV. The transitions between bands are smeared by 0.1 eV, and their lifetimes, which would smooth peaks and dips, are left out.", "A reflectance is a flat surface's at normal incidence, and the colour is that of its mirror reflection in daylight. They and ε are means over polarisations. The film is free-standing and has that mean ε, and the sunlight is AM1.5G. The sphere is far smaller than the wavelength, and a value for a range is a mean over photon energy.", "The lowest plasmon is taken as the first energy at which ε₁ rises through zero with an ε₂ under 2, or under 5 if that zero is sharp. The strongest peak of energy loss can lie far higher. Over 8 eV ε₁ often grazes zero, so the plasmon can be many eV wide, and another zero could have counted. Its energy hasn't been tested against measurement."], "values": {"unscreened_plasma_energy_of_free_electrons_eV": 4.99, "least_unscreened_plasma_energy_over_polarisations_eV": 4.33, "polarisation_of_plasmon_and_onset": "across c", "lowest_plasmon_eV": 13.07, "interband_onset_eV": null, "reflectance_percent": {"450 nm": 52, "550 nm": 54, "633 nm": 55, "650 nm": 55}, "permittivity_at_633_nm": {"ε1": 3.1, "ε2": 17}, "interband_ε2": {"0.5 eV": 54, "0.75 eV": 27, "1 eV": 20, "1.25 eV": 17, "1.5 eV": 17, "2 eV": 18, "3 eV": 12, "5 eV": 8.5}, "colour_CIELAB": {"L*": 79, "a*": 0, "b*": 2, "C*": 2}, "sunlight_absorbed_by_an_opaque_piece_percent": 40, "daylight_through_a_10_nm_film_percent": 25, "width_of_hyperbolic_range_eV": 0.0, "absorption_of_a_small_sphere_in_water_um2_per_um3": {"400 to 700 nm": 18, "700 to 1350 nm": 6.1}, "mean_interband_ε2_from_800_to_2500_nm": 24}, "structure": {"cell": {"a": 4.19, "c": 4.531}, "sites": [["Sc", "1a", 0, 0, 0], ["Mg", "2e", 0, 0.5, 0.5], ["Ga", "1c", 0.5, 0.5, 0]], "relaxed_in": "r²SCAN", "starting_structure": "a calculated one from the Alexandria database"}, "ground_state": {"method": "r²SCAN", "program": "dft", "energy_above_hull_meV_per_atom": 63, "magnetic_order": "none"}, "notes_on_the_results": {"notes": ["The free electrons' plasma energy is 4.99 eV (5.3 across c and 4.3 along c). The plasmon is given for light polarised across c, where the crystal conducts best. That polarisation's ε₁ first rises through zero at 3.48 eV, but with an ε₂ of 9.2 that is too damped to count as a plasmon. The lowest zero that is sharp, or has little loss, is the plasmon at 13.07 eV.", "Up to 8 eV, the mean ε₂ of the transitions between bands has a local peak of 19 at 2.1 eV. For light polarised across c, the ε₂ of the transitions between bands is already over 1 at 0.3 eV, the lowest energy that is looked at, so no onset is given. A clear window, in which it stays under 1 just above the plasmon, is looked for only where the plasmon lies under 5 eV.", "At 633 nm, by axis, ε is −5.2 + 14i across c and 20 + 24i along c. Depending on the polarisation, it reflects 56% across c and 52% along c, a contrast of 4 points.", "The absorption of a small sphere of it in water has no strong, clear peak between 0.5 and 5 eV, but rises to 55 μm² per μm³ by 5 eV. The sphere's plasmon needs ε₁ near −3.5 and a small ε₂.", "From 1.06 eV to 2.53 eV, ε₁ is negative for one polarisation and positive for another, and that is the widest of several such stretches. But to count as hyperbolic it has to be larger in size than ε₂ in both, and no such range is 0.05 eV wide. Within that stretch it comes nearest at 1.34 eV, where ε is −12 + 20i across c and 8.2 + 13i along c."]}, "run_times": {"this_property": ["r²SCAN single point with independent-particle optics (4 atoms, 720 k-points, 180-point k-mesh for the optics, 53 bands, k·p interpolation between the k-points): 29 s on 4 vCPUs (AMD EPYC)."]}}